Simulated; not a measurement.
{"material": "amorphous SiO₂/largely crystalline HfO₂ with an oxide layer of 50% Ge and 50% Nb", "family": "dipole layers between amorphous silica and largely crystalline hafnia", "design": {"dopant": "Nb", "codopant": "Ge", "share": 50}, "added_cations_1e14_per_cm2": {"Ge": 3.63, "Nb": 3.63}, "method": "Learned potentials made this structure. NEP89 quenched the two films, and PET-MAD relaxed them, and then, with every mass set to 25 u, melted the middle of the stack at 5000 K, held it at 3200 K for 4.5 ps, cooled it to 1400 K in 9 ps and then to 100 K, and relaxed it. r²SCAN at 500 eV (PAW, Γ point, dipole correction) then relaxed it for up to 12 steps, towards 0.12 eV/Å. Atoms tagged 0 stayed where the potentials put them, and those tagged 2 moved as one body. The undoped stacks' and crystalline oxides' values were calculated beforehand in the DFT code, with the same PAW files. A threshold shift is the vacuum step of a blank, which is the same stack with a layer of HfO₂, less this stack's.", "check_against_measurements": "This method missed its check: for six elements, differences between mean shifts were 0.32 V off, where 0.25 was allowed and predicting no change gives 0.44. That supports a large change's direction, and not its size. The other quantities are unchecked. No measured shift was compared for Ge. No measured shift was compared for Nb.", "limits": "There is no silicon channel, gate metal or fixed charge, and the layer was put at the interface by hand. The potentials have no explicit long-range electrostatics. PET-MAD's energies favour large dipoles more than r²SCAN's do, so it probably exaggerates differences between layers. The slab's free faces can set its gap. The melt's height is fixed by an assumed volume for each oxide, which the added thickness mostly repeats.", "note": "This is one small glass. Its step scatters from glass to glass by 0.6 to 1.2 V, depending on the layer, so only the mean of many is a prediction. A state's shares are as the DFT code divides it among the atoms, and another division would give other shares.", "zero_of_the_shifts": "The blank only adds HfO₂ to HfO₂, which should shift nothing, yet its vacuum step lies 0.26 ± 0.05 V from that of the stack with no layer, for an unknown cause. So the zero of these shifts is unsure by about that much, and those from the blank were mostly more negative than the measured ones. This layer's mean shift is negative from the blank and positive from the stack with no layer, so the calculation doesn't show which way it moves a threshold.", "threshold_shift_of_all_cells_V": {"mean": -0.135, "standard_error": 0.064, "cells": 125, "mean_from_the_stack_with_no_layer": 0.124}, "r2SCAN": {"vacuum_step_hafnia_less_silica_eV": -1.566, "slab_gap_eV": 3.171, "highest_filled_state_shares": {"O": 0.94, "Si": 0.0, "Hf": 0.05, "Nb": 0.0, "Ge": 0.0}, "lowest_empty_state_shares": {"O": 0.32, "Si": 0.0, "Hf": 0.06, "Nb": 0.62, "Ge": 0.01}, "threshold_shift_V": 0.149, "largest_force_left_eV_per_angstrom": 0.044, "dopants": {"Ge": {"effective_coordination_number": 3.95, "oxygen_bond_angstrom": 1.753, "share_of_its_oxygens_on_Si": 0.36, "share_of_its_oxygens_on_Hf": 0.36}, "Nb": {"effective_coordination_number": 4.49, "oxygen_bond_angstrom": 1.912, "share_of_its_oxygens_on_Si": 0.11, "share_of_its_oxygens_on_Hf": 0.78}}, "Si_O_Si_bridges": 43, "oxygens_on_one_Si": 10, "O_O_bonds": 0}, "structure_from_the_learned_potentials": {"cell_angstrom": [10.5, 10.5, 30.0], "elements": "O O O O O O Si O O O O O Si Si O O Si O O Si O O Si Si O O O Si O Si Si O O O O O Si O O O Si O O Si Si Si O Si Si Si Si Si O O Si Si O O O O O Si O O Si O O O O O O O Hf O Hf Hf O Hf Hf Hf O Hf O O O O O O O Hf Hf O Hf Hf O O O O Hf O O O Hf O O O O Hf O O O O O Hf O O O Hf Hf Hf O Hf O O O Hf Hf O O O O O O O O O O Hf Hf O O O Hf O Nb Ge O O O O O O O O Nb Ge O Nb O O O O O Nb O Ge O O O Ge", "tags": "11011101000011110100001111110101011001101010001011111001111110011000000121112121222212212121211121221121211211122111211112222122112212222121112211111111111111111111111111", "positions_angstrom": [[8.532, 4.824, 10.763], [1.921, 10.006, 13.542], [5.738, 10.232, 6.544], [5.987, 7.425, 14.136], [4.258, 9.122, 13.467], [5.052, 1.262, 10.459], [6.43, 6.566, 7.772], [1.444, 6.945, 12.467], [1.25, 0.537, 7.657], [0.655, 1.933, 5.536], [3.642, 8.702, 6.982], [6.142, 5.999, 9.294], [5.468, 2.223, 11.689], [4.922, 6.526, 10.292], [10.056, 1.31, 9.338], [3.002, 9.037, 15.891], [0.728, 7.141, 8.173], [2.332, 1.939, 9.598], [9.621, 7.134, 5.626], [8.644, 1.46, 8.511], [10.139, 5.967, 7.93], [3.02, 0.403, 5.864], [3.617, 4.334, 12.198], [9.718, 1.428, 12.499], [6.726, 9.362, 12.523], [8.833, 2.365, 11.527], [9.52, 7.103, 11.474], [7.536, 6.995, 14.305], [0.461, 9.756, 5.431], [5.527, 8.348, 12.872], [0.999, 1.764, 8.693], [4.196, 5.261, 11.008], [2.16, 6.698, 7.52], [1.003, 7.232, 9.763], [6.396, 3.458, 11.186], [4.944, 6.432, 7.057], [1.363, 0.512, 6.04], [7.79, 2.644, 9.208], [9.086, 10.426, 12.508], [7.773, 0.113, 8.285], [3.578, 0.884, 9.88], [8.379, 9.39, 6.114], [7.714, 5.927, 13.093], [7.14, 9.61, 7.171], [4.124, 10.233, 6.921], [3.674, 7.267, 7.692], [6.244, 1.665, 12.96], [10.28, 2.947, 6.521], [0.546, 7.617, 11.261], [8.018, 9.69, 13.461], [1.601, 10.362, 11.993], [7.909, 3.337, 10.649], [9.995, 4.952, 13.006], [0.056, 8.493, 7.577], [9.87, 8.713, 6.124], [3.225, 9.829, 14.472], [0.755, 1.251, 12.015], [0.678, 9.196, 11.382], [4.02, 2.798, 12.081], [8.541, 8.247, 14.026], [9.46, 2.104, 13.937], [9.252, 5.818, 6.574], [8.962, 2.128, 7.059], [5.283, 7.514, 11.514], [8.925, 5.715, 12.048], [9.746, 4.379, 5.93], [3.961, 7.389, 9.288], [6.796, 8.162, 7.835], [7.65, 5.815, 6.979], [4.055, 0.388, 8.415], [0.745, 3.134, 7.837], [2.913, 10.429, 11.026], [5.178, 6.747, 23.039], [5.591, 8.009, 17.043], [0.353, 5.952, 17.77], [6.811, 5.866, 20.177], [5.177, 2.863, 24.512], [1.498, 9.523, 17.427], [3.428, 4.159, 24.142], [7.493, 2.111, 14.426], [1.678, 2.864, 24.514], [6.929, 9.41, 24.14], [10.428, 0.38, 22.754], [6.928, 2.91, 22.558], [3.218, 9.091, 18.679], [5.18, 8.115, 24.51], [5.178, 0.056, 24.564], [7.822, 6.614, 15.869], [3.426, 2.908, 22.557], [10.225, 7.83, 20.346], [3.428, 9.41, 24.14], [4.804, 9.584, 20.584], [6.926, 4.159, 24.142], [10.283, 0.609, 20.086], [6.962, 0.552, 19.524], [0.186, 10.329, 16.158], [3.428, 0.382, 22.75], [4.86, 0.844, 17.843], [8.676, 6.746, 23.04], [10.431, 8.16, 22.553], [1.753, 0.826, 20.787], [8.231, 4.291, 20.35], [10.428, 9.407, 24.141], [9.417, 0.975, 18.3], [3.429, 5.632, 22.753], [8.485, 2.089, 16.342], [5.125, 1.608, 20.943], [1.677, 6.746, 23.038], [3.65, 0.831, 14.935], [0.193, 5.645, 19.741], [2.166, 0.878, 18.03], [8.678, 8.114, 24.511], [8.677, 0.056, 24.569], [6.78, 2.649, 20.373], [1.94, 4.764, 17.756], [0.502, 2.84, 19.487], [10.429, 2.907, 22.56], [7.134, 0.925, 17.561], [6.869, 9.422, 20.682], [3.616, 0.72, 19.721], [9.344, 7.374, 18.287], [5.179, 1.496, 23.039], [3.429, 8.159, 22.555], [1.678, 5.305, 24.565], [5.177, 5.306, 24.567], [10.063, 4.016, 20.759], [1.678, 1.496, 23.042], [8.679, 2.865, 24.515], [7.652, 0.124, 14.706], [3.878, 6.625, 18.811], [8.674, 5.305, 24.568], [6.926, 5.632, 22.752], [1.678, 7.364, 20.899], [6.931, 8.16, 22.554], [1.677, 8.114, 24.509], [6.93, 0.384, 22.752], [1.679, 0.055, 24.567], [3.583, 7.915, 20.377], [10.427, 4.16, 24.144], [3.535, 3.2, 16.32], [5.226, 6.881, 21.008], [8.6, 6.78, 21.004], [8.68, 1.497, 23.043], [10.426, 5.632, 22.754], [1.933, 2.955, 18.15], [10.075, 1.368, 16.663], [7.072, 2.914, 18.275], [6.976, 5.682, 18.116], [7.78, 9.517, 17.193], [8.983, 9.557, 20.706], [9.476, 4.688, 17.04], [0.498, 9.355, 19.194], [6.062, 1.763, 15.928], [1.61, 5.104, 14.87], [3.848, 7.506, 17.221], [3.289, 4.661, 15.261], [3.384, 2.709, 19.237], [7.57, 7.751, 17.496], [2.007, 4.295, 12.141], [5.718, 4.277, 20.31], [4.099, 4.77, 13.711], [0.778, 2.584, 16.593], [3.948, 6.014, 16.095], [7.693, 4.268, 16.992], [8.845, 1.862, 20.959], [4.38, 1.596, 16.301], [1.538, 7.464, 17.267], [7.133, 4.042, 15.277], [6.914, 7.962, 19.346], [1.147, 5.364, 13.185]]}, "structure_after_r2SCAN": {"cell_angstrom": [10.5, 10.5, 30.0], "elements": "O O O O O O Si O O O O O Si Si O O Si O O Si O O Si Si O O O Si O Si Si O O O O O Si O O O Si O O Si Si Si O Si Si Si Si Si O O Si Si O O O O O Si O O Si O O O O O O O Hf O Hf Hf O Hf Hf Hf O Hf O O O O O O O Hf Hf O Hf Hf O O O O Hf O O O Hf O O O O Hf O O O O O Hf O O O Hf Hf Hf O Hf O O O Hf Hf O O O O O O O O O O Hf Hf O O O Hf O Nb Ge O O O O O O O O Nb Ge O Nb O O O O O Nb O Ge O O O Ge", "tags": "11011101000011110100001111110101011001101010001011111001111110011000000121112121222212212121211121221121211211122111211112222122112212222121112211111111111111111111111111", "positions_angstrom": [[8.469, 4.922, 10.684], [1.874, 10.08, 13.502], [5.738, 10.232, 6.544], [5.977, 7.577, 14.076], [4.234, 9.254, 13.413], [5.025, 1.319, 10.453], [6.43, 6.566, 7.772], [1.368, 7.076, 12.454], [1.25, 0.537, 7.657], [0.655, 1.933, 5.536], [3.642, 8.702, 6.982], [6.142, 5.999, 9.294], [5.423, 2.316, 11.653], [4.937, 6.564, 10.29], [10.055, 1.315, 9.342], [2.959, 9.16, 15.837], [0.728, 7.141, 8.173], [2.336, 1.965, 9.579], [9.621, 7.134, 5.626], [8.644, 1.46, 8.511], [10.139, 5.967, 7.93], [3.02, 0.403, 5.864], [3.576, 4.419, 12.197], [9.723, 1.55, 12.478], [6.691, 9.499, 12.435], [8.833, 2.535, 11.555], [9.466, 7.207, 11.392], [7.522, 7.135, 14.217], [0.461, 9.756, 5.431], [5.503, 8.481, 12.807], [0.999, 1.764, 8.693], [4.2, 5.33, 11.028], [2.16, 6.698, 7.52], [1.002, 7.269, 9.757], [6.36, 3.528, 11.122], [4.944, 6.432, 7.057], [1.363, 0.512, 6.04], [7.791, 2.643, 9.211], [9.056, 10.568, 12.416], [7.773, 0.113, 8.285], [3.571, 0.907, 9.863], [8.379, 9.39, 6.114], [7.676, 6.047, 13.021], [7.14, 9.61, 7.171], [4.124, 10.233, 6.921], [3.674, 7.267, 7.692], [6.19, 1.785, 12.936], [10.28, 2.947, 6.521], [0.496, 7.719, 11.218], [7.988, 9.826, 13.364], [1.563, 10.44, 11.952], [7.882, 3.416, 10.612], [9.944, 5.048, 12.915], [0.056, 8.493, 7.577], [9.87, 8.713, 6.124], [3.191, 9.945, 14.418], [0.755, 1.354, 11.987], [0.624, 9.302, 11.315], [3.973, 2.886, 12.049], [8.525, 8.381, 13.909], [9.468, 2.18, 13.939], [9.252, 5.818, 6.574], [8.962, 2.128, 7.059], [5.285, 7.601, 11.475], [8.874, 5.818, 11.961], [9.746, 4.379, 5.93], [3.961, 7.389, 9.288], [6.796, 8.162, 7.835], [7.65, 5.815, 6.979], [4.055, 0.388, 8.415], [0.745, 3.134, 7.837], [2.893, 10.464, 11.008], [5.113, 7.029, 22.983], [5.541, 8.163, 16.961], [0.287, 6.147, 17.703], [6.747, 6.11, 20.089], [5.112, 3.145, 24.457], [1.455, 9.703, 17.371], [3.362, 4.441, 24.087], [7.466, 2.244, 14.366], [1.613, 3.145, 24.459], [6.864, 9.692, 24.084], [10.363, 0.662, 22.698], [6.862, 3.191, 22.502], [3.176, 9.274, 18.625], [5.115, 8.397, 24.454], [5.112, 0.337, 24.509], [7.814, 6.781, 15.788], [3.36, 3.19, 22.502], [10.167, 8.065, 20.277], [3.362, 9.691, 24.084], [4.748, 9.82, 20.538], [6.86, 4.441, 24.087], [10.214, 0.837, 20.016], [6.909, 0.779, 19.501], [0.125, 10.47, 16.109], [3.362, 0.663, 22.695], [4.822, 1.03, 17.808], [8.61, 7.027, 22.985], [10.366, 8.442, 22.498], [1.694, 1.059, 20.718], [8.164, 4.552, 20.313], [10.363, 9.689, 24.086], [9.353, 1.162, 18.232], [3.364, 5.914, 22.698], [8.412, 2.249, 16.282], [5.057, 1.866, 20.887], [1.612, 7.027, 22.982], [3.594, 0.95, 14.895], [0.122, 5.869, 19.671], [2.145, 1.056, 17.949], [8.613, 8.396, 24.456], [8.612, 0.338, 24.514], [6.711, 2.901, 20.31], [1.85, 4.929, 17.638], [0.423, 3.049, 19.413], [10.363, 3.189, 22.505], [7.07, 1.116, 17.537], [6.804, 9.626, 20.62], [3.568, 0.949, 19.678], [9.284, 7.586, 18.197], [5.114, 1.778, 22.984], [3.364, 8.44, 22.5], [1.612, 5.587, 24.51], [5.112, 5.587, 24.511], [9.996, 4.237, 20.686], [1.612, 1.777, 22.986], [8.614, 3.146, 24.459], [7.627, 0.26, 14.61], [3.842, 6.812, 18.788], [8.609, 5.587, 24.513], [6.861, 5.913, 22.697], [1.615, 7.591, 20.847], [6.866, 8.442, 22.499], [1.612, 8.396, 24.453], [6.865, 0.665, 22.696], [1.613, 0.336, 24.512], [3.523, 8.137, 20.317], [10.361, 4.441, 24.088], [3.456, 3.321, 16.27], [5.196, 7.16, 20.956], [8.524, 7.055, 20.942], [8.614, 1.778, 22.988], [10.36, 5.913, 22.699], [1.856, 3.128, 18.072], [9.998, 1.518, 16.566], [7.035, 3.123, 18.216], [6.947, 5.894, 18.036], [7.723, 9.721, 17.075], [8.927, 9.792, 20.64], [9.433, 4.852, 16.974], [0.453, 9.58, 19.134], [6.014, 1.893, 15.862], [1.531, 5.253, 14.825], [3.794, 7.654, 17.173], [3.195, 4.791, 15.242], [3.32, 2.915, 19.152], [7.514, 7.958, 17.398], [1.969, 4.412, 12.112], [5.653, 4.528, 20.205], [4.044, 4.848, 13.712], [0.707, 2.727, 16.525], [3.867, 6.141, 16.072], [7.647, 4.463, 16.919], [8.797, 2.129, 20.896], [4.331, 1.736, 16.244], [1.512, 7.643, 17.256], [7.072, 4.195, 15.217], [6.859, 8.2, 19.246], [1.086, 5.483, 13.133]]}, "run_times": ["melt and quench of 2 cells with the learned potential PET-MAD, 64 runs (170 atoms): 2,487 to 5,472 s each on 4 vCPUs (AMD EPYC, Intel Xeon).", "r²SCAN relaxation, 128 runs (170 atoms): 121 to 1,749 s each on 16 vCPUs (AMD EPYC, Intel Xeon).", "HSE06 single point, 4 runs (170 atoms): 461 to 986 s each on 16 vCPUs (AMD EPYC, Intel Xeon)."]}